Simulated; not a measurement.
{"formula": "Lu2O3", "space_group": "Ia-3", "property": "relaxed structure and ground state", "method": {"name": "vdW-DF-cx", "program": "VASP 6.6.1", "in_general": "The crystal is relaxed with density functional theory in VASP, a plane-wave PAW code, using vdW-DF-cx, a nonlocal van der Waals functional, with spin. DFT starts from a learned potential's guess (PET-MAD or PET-OMat) where that lies near the starting structure, and from the starting structure too where the guess goes far. A few collinear magnetic orders are tried wherever a moment survives, and the relaxation keeps the starting symmetry unless such an order lowers it. All this is at 0 K, for perfectly ordered crystals, without zero-point energy, spin–orbit coupling or a Hubbard U. VASP gives the energies, forces and stresses, and our own optimiser moves the atoms and the cell, with the stress corrected for the finite cutoff."}, "values": {"volume_Å3_per_atom": 13.76, "density_g_per_cm3": 9.6, "formation_energy_eV_per_atom": -3.668, "band_gap_eV": 3.61, "least_direct_gap_eV": 3.61, "magnetic_order": "none"}, "structure": {"cell": {"a": 10.326}, "sites": [["Lu", "8a", 0, 0, 0], ["Lu", "24d", 0.2834, 0, 0.25], ["O", "48e", 0.0973, 0.1419, 0.6298]], "relaxed_in": "vdW-DF-cx", "starting_structure": "a published one from the Crystallography Open Database, whose coordinates are uncertain", "before_relaxation": {"space_group": "Ia-3", "cell": {"a": 10.396}, "sites": [["Lu", "8a", 0, 0, 0], ["Lu", "24d", 0.28, 0, 0.25], ["O", "48e", 0.105, 0.135, 0.63]]}}, "measured": ["Measured at an unlisted temperature: a = 10.396 Å (Bommer, Zeitschrift für anorganische und allgemeine Chemie 241, 273, 1939; COD 1537844). Cells that old were often given in kX units, and so may be 0.2% too short. The relaxed volume is 2.0% smaller. Only the cell is compared, since that entry's coordinates are uncertain."], "notes_on_the_results": {"notes": ["Relaxed Lu₂O₃: space group Ia-3, 40 atoms in the primitive cell, 13.76 Å³ per atom, 9.60 g/cm³", "Neighbours: Lu1 has 6 O at 2.23 Å [LuO₆ octahedron, angles 80 to 100°]. Lu2 has 6 O (2 at 2.18, 2 at 2.21 and 2 at 2.28 Å). O has 4 Lu at 2.18 to 2.28 Å. The shortest Lu–Lu distance is 3.42 Å.", "Formation energy: −3.668 eV per atom, from hcp Lu (space group P6_3/mmc) and O₂ molecules.", "Magnetism: no moments survive from a start with parallel spins.", "Band gap (vdW-DF-cx): 3.61 eV, direct, at Γ."]}, "run_times": {"this_calculation": ["The learned potential PET-MAD, first guess at the structure, which DFT may not use (40 atoms): 10 s on 4 vCPUs (Intel Xeon).", "VASP, vdW-DF-cx single point, 2 runs (40 atoms): 4.4 min (2×2×2 k-mesh, spin-polarised, light settings) and 19 min (32 k-points) on 32 vCPUs (AMD EPYC).", "The learned potential PET-OMat, finite-difference Hessian to precondition DFT's relaxation, 2 runs (40 atoms): 8 s each on 4 vCPUs (Intel Xeon).", "VASP, vdW-DF-cx relaxation, 2 runs (40 atoms): 8.7 min (2×2×2 k-mesh, 6 steps) and 48 min (32 k-points, 8 steps) on 32 vCPUs (AMD EPYC).", "VASP, vdW-DF-cx single point with band energies (40 atoms, 3×3×3 k-mesh, bands at 27 k-points): 14 min on 32 vCPUs (AMD EPYC).", "Together these used 51 vCPU-hours."]}}